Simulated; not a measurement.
{"formula": "Mn3Fe2Si3", "space_group": "P6_3/mcm", "property": "Raman spectrum", "method": {"name": "harmonic modes at Γ, from force constants by displacements in r²SCAN", "program": "The DFT code, with our own scripts for the modes and their symmetries", "known_error": "In our tests on 8 metals, half of 23 measured Raman lines were met within 2.1%, but three were 13 to 15% off."}, "notes": ["Only a few kinds of bond are examined in naming a mode's motion, so it may also stretch others.", "The lines' areas aren't calculated.", "Scattering by magnons is left out.", "The k-points can move a metal's low modes far: in our tests a denser mesh raised one by half in one metal, and made a large imaginary one real in another.", "The remaining notes are on the crystal's structure and ground state.", "r²SCAN can give a metal moments that are too large, or that the real one lacks, and can choose the wrong order.", "r²SCAN's large moments on Mn made several metals' volumes over 5% too large in our tests."], "caution": "Some of these results are doubtful; see the notes after them.", "values": {"lines_allowed_by_symmetry": 10, "strongest_line_cm-1": null, "strongest_line_percent_of_area": null, "strongest_line_efficiency_1e-9_per_cm_per_sr": null, "total_efficiency_1e-9_per_cm_per_sr": null, "lines": [{"frequency_cm-1": 119, "symmetry": "E1g", "kinetic_energy_and_motion": "Mn 80%"}, {"frequency_cm-1": 152, "symmetry": "E2g", "kinetic_energy_and_motion": "Mn 92%"}, {"frequency_cm-1": 193, "symmetry": "A1g", "kinetic_energy_and_motion": "Mn 89%"}, {"frequency_cm-1": 193, "symmetry": "E2g", "kinetic_energy_and_motion": "Mn 51%, Fe 39%"}, {"frequency_cm-1": 233, "symmetry": "E1g", "kinetic_energy_and_motion": "Fe 72%"}, {"frequency_cm-1": 243, "symmetry": "E2g", "kinetic_energy_and_motion": "Fe 54%, Mn 39%"}, {"frequency_cm-1": 323, "symmetry": "E1g", "kinetic_energy_and_motion": "Si 73%, Fe 22%; stretches Fe–Si and Mn–Si"}, {"frequency_cm-1": 378, "symmetry": "A1g", "kinetic_energy_and_motion": "Si 89%; stretches Mn–Si"}, {"frequency_cm-1": 386, "symmetry": "E2g", "kinetic_energy_and_motion": "Si 94%; stretches Fe–Si"}, {"frequency_cm-1": 405, "symmetry": "E2g", "kinetic_energy_and_motion": "Si 81%, Mn 19%; stretches Mn–Si"}], "optical_modes_by_where_symmetry_allows_them": {"Raman": "2A1g + 3E1g + 5E2g", "infrared": "2A2u + 4E1u", "neither Raman nor infrared": "3A2g + B1g + 3B1u + 2B2g + 2B2u + 3E2u"}}, "structure": {"cell": {"a": 6.919, "c": 4.702}, "sites": [["Mn", "6g", 0.2384, 0, 0.25], ["Fe", "4d", "1/3", "2/3", 0], ["Si", "6g", 0.5978, 0, 0.25]], "relaxed_in": "r²SCAN", "starting_structure": "a calculated one from the Open Quantum Materials Database"}, "ground_state": {"method": "r²SCAN", "program": "dft", "energy_above_hull_meV_per_atom": 0, "magnetic_order": "ferromagnetic"}, "notes_on_the_results": {"notes": ["In r²SCAN the crystal has no gap, so any laser would be in resonance.", "A separate calculation of its harmonic spectrum, by frozen waves, found no imaginary mode at its own wavevectors."]}, "run_times": {"this_property": ["r²SCAN finite-difference Γ-point phonons with their ground state (16 atoms, 539 k-points, spin-polarised): 8.9 min on 16 vCPUs (AMD EPYC)."]}}